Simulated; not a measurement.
{"property": "XPS core-level shifts at a defect", "host": "β-Si₃N₄", "formula": "Si3N4", "space_group": "P6_3/m", "defect": "P on a site of Si", "symbol": "P_Si(-1)", "charge": -1, "series": ["Core-level shifts of P in β-Si₃N₄", "Core-level shifts of the host's atoms around a guest on a site of Si in β-Si₃N₄"], "method": "Every value is calculated by DFT, and not measured, in the plane-wave PAW program VASP 6.6.1. The cell has 168 sites, on a lattice from r²SCAN in our DFT code, with one mean-value k-point, a cutoff of 410 eV and the PAW files N, P_GW and Si_GW. The start is the lowest state of this charge in an earlier search of many sites, shapes and spins, in r²SCAN and HSE06. Its relaxation is in the meta-GGA r²SCAN, as a closed shell. That state's bonds, charges and core levels are used to choose at most three atoms, within 5.5 Å of the defect. On that structure, r²SCAN, the screened hybrid HSE06 and the GGA PBEsol give each one's binding energy as the difference of two total energies (ΔSCF), without and with a whole core hole. Its electron leaves the cell, the valence electrons relax, and the atoms and the other core electrons are held. The hole has no spin, and there is no spin–orbit coupling. Such an energy holds a constant of the PAW file, so only its shift is given, from a reference in the same supercell. Our own code aligns each cell with the perfect one by its far atoms' core levels, and takes out the potential of a charged defect's images, as Kumagai and Oba's point charges (Phys. Rev. B 89, 195205) in the crystal's calculated static permittivity. Bader charges are from critic2, with the smooth valence density summed in the whole density's basins, so they can differ from all-electron ones. The warm-ups start from neutral atoms' density, which in a charged cell draws a harmless warning from VASP's mixer (BRMIX).", "definitions": "A positive shift is to a higher binding energy. It's that between two peaks of one sample, with one Fermi level, in the limit of few defects. A defect that moves the Fermi level also moves all the peaks together, which isn't counted. A charged defect's own potential is counted, with no screening by free carriers or by a nearby defect of the other sign. The initial-state part is from the Kohn–Sham core level in the ground state, and the screening part is the rest, which is negative where the electrons screen the hole better than at the reference. The final state is the one that an SCF with a closed shell reached, and there are no satellites, widths or intensities. Few atoms lie beside a dilute defect, so a shift doesn't show that its peak could be seen. A small v is a vacancy.", "lab_check": "This method missed its lab check, whose mark was a mean miss of 25%. On 36 shifts of a host's atom with one or two known bonds changed, r²SCAN's mean miss was 0.63 eV, or 56% of the measured shifts' mean size (59% in HSE06 and 52% in PBEsol). Of the 34 that were measured at 0.3 eV or more, it gave 33 the right sign and 1 almost no shift, but it gave the smaller shift of Si–H in silicon the wrong sign. All are lines of O, C, Si, Ge or As, so no metal's line was checked, and none was measured at a lone defect in a bulk crystal. They are of the same bond at a surface, at an interface or in a film, where its strain, screening and charge differ. Our shift was too large in 13 of the 14 where our defect was charged (mostly O–H), and too small in 15 of the 22 where it was neutral. On 6 shifts between two forms of a guest, mostly in heavily doped or implanted samples, r²SCAN's mean miss was 2.55 eV (89%), with every sign right. Most of that miss is from two shifts in SiO₂ between forms of opposite charge, which it made about 2.5 times too large.", "known_error": "In our tests in r²SCAN, a cell about twice as large moved 35 shifts at 16 charged defects by a mean 0.02 eV (1.5% of their mean size) and at most 0.08, and 12 shifts at 6 neutral ones by a mean 0.04 eV (6%) and at most 0.15, at a deep defect in silicon. A cutoff of 600 eV with harder PAW files for the light elements moved 20 shifts by a mean 0.01 eV (0.7%). Like atoms' core levels in the perfect cells differ by up to 0.04 eV, and mostly by under 0.01, so a shift of under 0.1 eV means little. Searching 61 defects again, with three times the random moves, found a lower state at 7 of their 183 stable charges (4%).", "notes": ["In our tests on a few gas molecules, the frozen core of this PAW file for P made P 2p shifts about 8% larger than all-electron ΔSCF's in PySCF."], "lines": [{"line": "P 2p", "atom": "P1", "which": "the defect's own P", "neighbours_in_r²SCAN": "3 N at 1.72 to 1.77 Å", "Bader_charge_in_r²SCAN_e": 1.98, "against": "the line of P_Si(+1) in the same crystal", "shift_eV": {"r²SCAN": -3.42, "HSE06": -3.43, "PBEsol": -3.2}, "agreement_between_methods": "The three methods agree on the sign. They span 0.23 eV, or 7% of their mean size.", "parts_in_r²SCAN_eV": {"initial_state": -3.35, "screening": -0.07}, "alignment_and_images_included_in_r²SCAN_eV": -0.85, "reference_sites_in_r²SCAN": [{"neighbours": "4 N at 1.65 to 1.66 Å", "Bader_charge_e": 3.45}]}, {"line": "N 1s", "atom": "N4", "which": "the N whose bonds the defect changes most, or one of several such, which is on or near a site of its own, 1.7 Å from the nearest part of the defect", "neighbours_in_r²SCAN": "2 Si at 1.74 Å and 1 P at 1.77 Å", "Bader_charge_in_r²SCAN_e": -2.19, "against": "the line of N on the same kind of site in the perfect crystal", "shift_eV": {"r²SCAN": -0.52, "HSE06": -0.53, "PBEsol": -0.52}, "shift_from_the_mean_line_of_all_its_sites_eV": {"r²SCAN": -0.42, "HSE06": -0.43, "PBEsol": -0.43}, "agreement_between_methods": "The three methods agree on the sign. They span 0.01 eV, or 2% of their mean size.", "parts_in_r²SCAN_eV": {"initial_state": -0.22, "screening": -0.3}, "alignment_and_images_included_in_r²SCAN_eV": -0.42, "reference_sites_in_r²SCAN": [{"is_this_atom's": true, "share": 0.75, "neighbours": "3 Si at 1.73 to 1.74 Å", "Bader_charge_e": -2.31, "shift_from_the_mean_eV": 0.1}, {"share": 0.25, "neighbours": "3 Si at 1.73 Å", "Bader_charge_e": -2.31, "shift_from_the_mean_eV": -0.3}]}, {"line": "N 1s", "atom": "N5", "which": "of the N at and around the defect, the one with the largest initial-state shift, which is on or near a site of its own, 1.8 Å from the nearest part of the defect", "neighbours_in_r²SCAN": "2 Si at 1.62 Å", "Bader_charge_in_r²SCAN_e": -2.21, "against": "the line of N on the same kind of site in the perfect crystal", "shift_eV": {"r²SCAN": -3.08, "HSE06": -3.12, "PBEsol": -2.94}, "shift_from_the_mean_line_of_all_its_sites_eV": {"r²SCAN": -3.38, "HSE06": -3.42, "PBEsol": -3.23}, "agreement_between_methods": "The three methods agree on the sign. They span 0.18 eV, or 6% of their mean size.", "parts_in_r²SCAN_eV": {"initial_state": -2.92, "screening": -0.16}, "alignment_and_images_included_in_r²SCAN_eV": -0.41, "reference_sites_in_r²SCAN": [{"share": 0.75, "neighbours": "3 Si at 1.73 to 1.74 Å", "Bader_charge_e": -2.31, "shift_from_the_mean_eV": 0.1}, {"is_this_atom's": true, "share": 0.25, "neighbours": "3 Si at 1.73 Å", "Bader_charge_e": -2.31, "shift_from_the_mean_eV": -0.3}]}], "structure_in_r²SCAN": {"shape": "One P lies between the sites, with 3 N at 1.72 to 1.77 Å. A 4-fold site of Si is empty, 1.41 Å from the P.", "largest_force_eV_per_Å": 0.03, "triplet_above_the_closed_shell_at_this_structure_and_k_point_eV": 3.62, "nearest_and_most_shifted_atoms": {"columns": "atom, x, y and z (Å from the defect's middle), Bader charge (e), and initial-state shift (eV; N 1s, P 2p and Si 2p) from its own site in the perfect crystal, or for one of the defect's own atoms from its reference", "rows": ["P1 -0.624 0.325 0.001 +1.98 -3.35", "N2 -0.806 -1.388 0.000 -2.23 -0.14", "N3 0.396 0.680 -1.405 -2.19 -0.21", "N4 0.397 0.680 1.406 -2.19 -0.22", "N5 2.082 -1.417 0.002 -2.21 -2.92", "N6 -0.365 2.936 0.001 -2.30 -0.34", "Si7 0.422 2.421 -1.468 +3.08 -0.39", "Si8 0.422 2.421 1.470 +3.08 -0.40", "Si9 0.598 -0.327 -2.814 +3.08 -0.29", "Si10 0.598 -0.325 2.815 +3.08 -0.29", "Si11 -1.608 -1.899 1.457 +3.08 -0.39", "Si12 -1.608 -1.899 -1.457 +3.08 -0.39", "Si13 3.545 -0.716 0.002 +3.07 -1.52", "Si14 1.819 -3.019 0.001 +3.07 -1.50", "N15 3.450 1.044 0.001 -2.31 -0.78", "N16 -3.182 -1.159 1.459 -2.32 -0.32", "N17 0.989 -3.598 -1.450 -2.32 -0.71", "N18 4.470 -1.103 -1.460 -2.32 -0.74", "N19 4.470 -1.103 1.464 -2.32 -0.75", "N20 3.371 -3.883 -0.001 -2.32 -0.87"]}, "references": {"P_Si(+1)": "One P lies on a 4-fold site of Si, with 4 N at 1.65 to 1.66 Å."}, "primitive_cell_Å": ["0.0000 0.0000 -2.9061", "3.8027 -6.5865 0.0000", "-7.6055 0.0000 0.0000"], "supercell_matrix": [[0, 2, 1], [0, 1, -1], [-4, -1, 0]], "nearest_image_Å": 13.2}, "run_times": ["r²SCAN relaxation in VASP, with core levels and a triplet's single point, 2 runs (168 atoms): 785 to 1,023 s each on 16 vCPUs (AMD EPYC).", "r²SCAN relaxation of the perfect cell in VASP, with core levels and Bader charges (168 atoms): 447 s on 16 vCPUs (AMD EPYC).", "r²SCAN single point in VASP, and its Bader charges in critic2, 3 runs (168 atoms): 211 to 276 s each on 16 vCPUs (AMD EPYC).", "r²SCAN single points without a core hole and with each, in VASP, from a semilocal warm-up, 3 runs (168 atoms): 357 to 740 s each on 16 vCPUs (AMD EPYC, Intel Xeon).", "HSE06 single point without a core hole, in VASP, from a semilocal warm-up, 3 runs (168 atoms): 534 to 688 s each on 16 vCPUs (AMD EPYC, Intel Xeon).", "HSE06 single point with a core hole, in VASP, from a semilocal warm-up, 6 runs (168 atoms): 590 to 873 s each on 16 vCPUs (AMD EPYC, Intel Xeon).", "PBEsol single points without a core hole and with each, in VASP, from a semilocal warm-up, 3 runs (168 atoms): 196 to 342 s each on 16 vCPUs (AMD EPYC, Intel Xeon).", "PBEsol single point without a core hole, in VASP, from a semilocal warm-up (168 atoms): 168 s on 16 vCPUs (AMD EPYC)."]}